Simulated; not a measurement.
{"material": "amorphous Fe₆₃Co₂₆P₁₁", "nominal_atomic_percent": {"Co": 26.0, "Fe": 63.0, "P": 11.0}, "how_its_cells_were_made": "The learned potential PET-OMat-S 1.0 cooled 4 melts of about 100 atoms (starting temperature 1600 to 1700 K) at 17 to 19 K/ps, with its pressure corrected to DFT's, to 45% of their starting temperature, and then to 300 K in a few ps. VASP, in r²SCAN at one k-point, with collinear spin from a ferromagnetic start, then relaxed each glass's atoms and volume at 0 K. So fast a quench leaves more disorder than a real glass has, and the composition may really crystallise or unmix.", "cell": "Number 1 of 4. One cell's values scatter about the glass's.", "atoms_in_the_cell": {"Co": 25, "Fe": 61, "P": 11}, "structure": {"method": "A learned potential's quench, relaxed in r²SCAN by VASP.", "cubic_cell_side_angstrom": 10.431, "positions_angstrom": {"Co": [[10.08, 0.08, 0.9], [6.9, 5.87, 2.67], [8.49, 5.42, 0.61], [10.13, 1.98, 2.4], [4.13, 0.77, 4.6], [8.53, 6.57, 8.62], [3.69, 3.5, 8.05], [1.31, 3.79, 2.55], [5.61, 2.8, 5.17], [10.21, 1.93, 9.35], [9.65, 1.15, 4.81], [5.11, 2.13, 2.98], [6.58, 6.27, 7.04], [1.75, 0.73, 5.24], [5.64, 2.82, 9.62], [6.05, 10.4, 2.73], [4.45, 5.96, 2.0], [1.71, 1.56, 7.73], [3.66, 10.18, 6.74], [6.51, 0.59, 9.7], [3.28, 3.17, 4.44], [8.98, 4.29, 2.68], [6.2, 6.85, 4.78], [8.67, 0.14, 2.93], [5.6, 8.04, 2.36]], "Fe": [[6.11, 3.78, 7.19], [3.96, 7.05, 4.13], [8.4, 4.63, 6.93], [5.46, 1.45, 7.29], [1.44, 9.43, 6.95], [4.28, 1.31, 0.9], [6.47, 8.65, 6.53], [4.11, 7.71, 6.6], [8.93, 6.62, 3.78], [2.61, 1.58, 2.78], [2.25, 5.4, 0.77], [8.59, 7.09, 6.05], [5.15, 4.54, 3.62], [10.29, 3.11, 6.92], [3.59, 0.83, 9.09], [6.65, 0.49, 4.94], [6.89, 4.86, 9.26], [0.16, 5.62, 7.44], [7.59, 9.47, 1.06], [0.04, 5.2, 4.97], [7.19, 8.58, 9.08], [9.33, 8.81, 7.69], [3.7, 7.5, 0.45], [0.24, 5.95, 9.89], [8.32, 2.62, 0.54], [1.79, 6.94, 6.22], [9.3, 4.16, 9.06], [7.55, 8.63, 3.83], [0.82, 10.13, 9.25], [0.29, 6.05, 2.06], [9.89, 0.72, 7.19], [2.34, 7.65, 2.41], [3.76, 9.65, 2.63], [6.35, 4.04, 1.33], [5.09, 9.08, 4.64], [1.28, 7.93, 0.31], [7.43, 0.17, 7.52], [1.35, 3.79, 8.93], [2.46, 5.3, 3.8], [9.99, 8.54, 2.41], [7.31, 4.76, 4.85], [3.63, 3.68, 1.88], [2.56, 6.19, 8.62], [2.96, 8.78, 8.85], [7.55, 2.37, 3.29], [10.42, 3.86, 0.7], [9.35, 8.17, 10.26], [2.5, 8.96, 4.73], [2.04, 4.29, 6.39], [6.35, 6.85, 0.39], [7.79, 2.25, 6.09], [0.96, 2.84, 4.61], [2.42, 10.01, 0.73], [5.11, 7.4, 8.87], [4.44, 5.19, 5.74], [10.36, 9.1, 4.92], [4.51, 5.08, 10.17], [5.03, 9.42, 0.25], [1.52, 1.88, 0.56], [0.97, 10.41, 3.01], [7.86, 2.38, 8.48]], "P": [[6.54, 1.49, 1.27], [0.83, 7.2, 4.07], [3.33, 3.07, 10.13], [3.46, 2.1, 6.38], [9.18, 3.34, 4.68], [8.21, 7.38, 1.73], [8.43, 9.71, 5.72], [5.22, 9.66, 8.29], [8.78, 0.05, 9.42], [4.69, 5.46, 7.93], [0.77, 7.76, 8.47]]}}, "density": {"method": "The volume that VASP's r²SCAN gave after the learned potential's quench.", "known_error": "Against 31 measured amorphous metals it was 3% high on average, and its root-mean-square error in a change was 9%.", "g_per_cm3": 7.64}}